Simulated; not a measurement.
{"formula": "PdAg3Zn6", "space_group": "P2_1/m", "property": "electric field gradients and quadrupole couplings", "method": {"name": "r²SCAN", "program": "dft", "known_error": "In our tests on 74 crystals, 83 quadrupole couplings of various elements lay typically 10% from the measured ones, and within 25% four times in five, though small ones can be far off."}, "caution": "Some of these results are doubtful; see the notes after them.", "values": {"sites": null}, "structure": {"cell": {"a": 8.406, "b": 4.013, "c": 8.896, "beta": 94.57}, "sites": [["Pd", "2e", 0.0592, 0.25, 0.3859], ["Ag", "2e", 0.2503, 0.25, 1.0005], ["Ag", "2e", 0.4415, 0.25, 0.594], ["Ag", "2e", 0.6543, 0.25, 0.2046], ["Zn", "2e", 0.134, 0.25, 0.6879], ["Zn", "2e", 0.3493, 0.25, 0.2976], ["Zn", "2e", 0.5507, 0.25, 0.8965], ["Zn", "2e", 0.7702, 0.25, 0.5039], ["Zn", "2e", 0.8508, 0.25, 0.8017], ["Zn", "2e", 0.9531, 0.25, 0.0992]], "relaxed_in": "r²SCAN", "starting_structure": "a calculated one from the Alexandria database"}, "ground_state": {"method": "r²SCAN", "program": "dft", "energy_above_hull_meV_per_atom": 37, "magnetic_order": "none"}, "notes_on_the_results": {"notes": ["The gradients are for atoms at rest. Vzz is the tensor's principal value of largest size, in 10²¹ V/m², and η its asymmetry. C_Q is the size of eQVzz/h, for ⁶⁷Zn, which has spin 5/2 and Q = +122 mb (Stone, IAEA, INDC(NDS)-0833, 2021). A site's number counts its element's sites in the structure's order. None is given as a value, since a gradient at Zn didn't settle.", "At Zn1, Vzz = +1.28 at 78° to its shortest bond (to Pd) and η = 0.53, so ⁶⁷Zn has C_Q = 3.79 MHz and its highest NQR line at 1.08 MHz. A coarser mesh of k-points changes it by 9%.", "At Zn2, Vzz = −2.06 along its bonds to Ag and Pd and η = 0.67, so ⁶⁷Zn has C_Q = 6.07 MHz and its highest NQR line at 1.70 MHz. A coarser mesh of k-points changes it by 7%.", "The gradient at Zn3 didn't settle, since its Vzz of about −0.13 changes by 0.20 on a coarser mesh of k-points.", "At Zn4, Vzz = +1.98 at 81° to its shortest bond (to Pd) and η = 0.53, so ⁶⁷Zn has C_Q = 5.83 MHz and its highest NQR line at 1.67 MHz.", "At Zn5, Vzz = +2.53 at 54° to its shortest bond (to Zn) and η = 0.14, so ⁶⁷Zn has C_Q = 7.45 MHz and its highest NQR line at 2.23 MHz. A coarser mesh of k-points changes it by 5%.", "At Zn6, Vzz = −2.14 at 14° to its shortest bond (to Pd) and η = 0.07, so ⁶⁷Zn has C_Q = 6.32 MHz and its highest NQR line at 1.90 MHz. A coarser mesh of k-points changes it by 9%.", "Vzz at other sites: Pd −1.39 (with η = 0.96, so of unsure sign), Ag1 +0.99, Ag2 +2.98, Ag3 +3.13. Vzz at Ag1 is unsure, since it changes much with the k-points.", "At another element's site that isn't called unsure, a coarser mesh of k-points may change the gradient by up to a quarter, or by 0.04 × 10²¹ V/m² where it is small.", "The remaining notes are on the crystal's structure and ground state.", "Started from a learned potential's guess instead, DFT relaxes the crystal into another form, with space group P2_1/m and 14.91 Å³ per atom, which is 5 meV per atom lower, and which the energy above the hull doesn't count."]}, "run_times": {"this_property": ["r²SCAN single point with electric field gradients, 2 runs (20 atoms): 28 s (288 k-points) and 54 s (616 k-points) on 16 vCPUs (Intel Xeon)."]}}